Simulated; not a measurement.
{"formula": "ScHfCo", "space_group": "C2/m", "property": "magnetic ground state among collinear orders", "method": {"name": "r²SCAN", "program": "dft", "known_error": "On metals of V to Ni other than oxides and halides in our tests, it told rightly whether a magnet has a net moment or is an antiferromagnet in 82 of 96, made strong magnets' net moments 14% too large on average, and gave moments to 13 of 22 that have no magnetic order. Its competing phases and elements may have used any of our builds. Put on one zero, their energies agreed within 0.13 meV per atom in nine of ten, but about one magnetic run in fifty ended in another state."}, "notes": ["The moments are spins alone, and a site's is that within a sphere whose radius is about 0.4 of its atom's shortest bond.", "The values with spin–orbit coupling rest on a further run, with no atom moved and the spins started along c. All the others leave it out.", "r²SCAN puts the magnetic metals Cr, Fe and Co too low in energy beside many of their compounds, so one that has been made can seem unstable, most of all where that element is among its competing phases.", "Plain r²SCAN's moments in the antiferromagnetic metals that we tested were about right where the measured ones are large, but 1 to 2 μB too high where those are about 2 μB or less. Plain r²SCAN also gives moments, small or large, to many metals that have no magnetic order."], "caution": "Some of these results are doubtful; see the notes after them.", "structure": {"cell": {"a": 11.308, "b": 3.281, "c": 7.315, "beta": 124.47}, "sites": [["Sc", "4i", 0.0908, 0, 0.3839], ["Hf", "4i", 0.3393, 0, 0.9337], ["Co", "4i", 0.3683, 0, 0.3036]], "relaxed_in": "r²SCAN", "starting_structure": "a calculated one from the Alexandria database"}, "values": {"magnetic_order": "antiferromagnetic", "kind_of_order_is_decided_in_this_method": true, "net_moment_μB_per_formula_unit": 0.0, "site_moments_μB": {"Sc": [0.11, -0.11], "Hf": [0.09, -0.09], "Co": [0.93, -0.93]}, "with_spin_orbit": {"sizes_of_spin_moments_μB": {"Co": 0.92}}, "without_it_on_the_same_k_points": {"sizes_of_spin_moments_μB": {"Co": 0.93}}, "list_of_orders": [{"order": "the ground state's order (spins opposed in all of the Co–Co pairs at 2.65 Å, all at 4.07 Å and none at 5.15 Å)", "energy_meV_per_magnetic_atom": -8.2}, {"order": "spins opposed in half of the Co–Co pairs at 2.65 Å, half at 4.07 Å and none at 5.15 Å", "energy_meV_per_magnetic_atom": -3.1}, {"order": "parallel spins", "energy_meV_per_magnetic_atom": 0}, {"order": "spins opposed in none of the Co–Co pairs at 2.65 Å, all at 4.07 Å and all at 5.15 Å", "energy_meV_per_magnetic_atom": 1.0}]}, "ground_state": {"method": "r²SCAN", "program": "dft", "energy_above_hull_meV_per_atom": 112}, "notes_on_the_results": {"notes": ["By their coarse meshes of k-points, the list's energies can be several meV off.", "Spins are opposed in all of the Co–Co pairs at 2.73 Å and in none at 3.28 Å.", "This is the lowest state found from 14 collinear starts. The list's distances and energies, per Co, are from rougher runs with fewer k-points, on the structure relaxed from parallel spins. With the two compared states relaxed and with the full k-points, this state lies 13.6 meV per Co below parallel spins. The list leaves out further states, from +6.0 up."]}}